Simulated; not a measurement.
{"formula": "Ca3AuGa3Ge2", "space_group": "P-62m", "property": "Mössbauer parameters", "of": {"nucleus": "197Au"}, "method": {"name": "r²SCAN", "program": "dft", "known_error": "Those of linear gold(I) were 11 to 38% too small, and those of square-planar gold(III) up to 1.9 mm/s off, most of all where the measured one is near zero."}, "notes": ["Spin–orbit coupling is left out, which can move the gradients at and beside Au. In our tests it moved some heavy elements' by next to nothing, and Bi's in Bi₂Se₃ by over half.", "The line was fitted to shifts from −1.47 to +2.45 mm/s, so one outside that range may be further off."], "values": {"sites": {"Au": {"isomer_shift_mm_per_s": null, "quadrupole_splitting_mm_per_s": -0.26, "Vzz_1e21_V_per_m2": -2.5, "asymmetry": 0, "Vzz_axis": "along c"}}}, "structure": {"cell": {"a": 7.02, "c": 4.371}, "sites": [["Ca", "3f", 0.4241, 0, 0], ["Au", "1a", 0, 0, 0], ["Ga", "3g", 0.7584, 0, 0.5], ["Ge", "2d", "1/3", "2/3", 0.5]], "relaxed_in": "r²SCAN", "starting_structure": "a calculated one from the Alexandria database"}, "ground_state": {"method": "r²SCAN", "program": "dft", "energy_above_hull_meV_per_atom": 12, "magnetic_order": "none"}, "notes_on_the_results": {"notes": ["The parameters are for atoms at rest. Velocities are for the γ ray of 77.3 keV. The splitting has the sign of eQVzz, for the ground level's tabulated quadrupole moment Q of +547 mb (Stone, IAEA, INDC(NDS)-0833, 2021).", "At Au the isomer shift comes out as +3.69 mm/s.", "At Au, a coarser mesh of k-points changes the quadrupole splitting by 0.03 mm/s.", "By Löwdin's projections in the DFT code, Au's d orbitals hold 9.52 electrons, and dxy + dx²−y² − (dxz + dyz)/2 − dz² is +0.08, with z along the axis of Vzz. These counts move charge from anions to cations, so they compare only between sites with like neighbours, and to about 0.03 electron. A positive imbalance makes Vzz more positive, but uneven p orbitals, which aren't counted, often outweigh it.", "The isomer shift is against a source in Pt, from the density at the nucleus by a straight line that is fitted to the measured shifts of 12 sites. It misses those by nearly a fifth of their range, so the shift isn't given as a value."]}, "run_times": {"this_property": ["r²SCAN single point with electric field gradients (9 atoms, 2,736 k-points): 2.4 min on 4 vCPUs (Intel Xeon).", "r²SCAN single point with electric field gradients on a coarser k-mesh as a check (9 atoms, 1,215 k-points): 33 s on 4 vCPUs (Intel Xeon).", "r²SCAN single point (9 atoms, 539 k-points): 27 s on 4 vCPUs (AMD EPYC).", "Together these used 14 vCPU-minutes."]}}